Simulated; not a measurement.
{"formula": "C8H16HgMnN12S8", "space_group": "I-4", "property": "effective masses", "method": {"name": "r²SCAN+rVV10 without spin–orbit coupling or phonons, as the bare bands' conductivity masses, averaged over each edge's carriers at 300 K", "program": "The DFT code and BoltzTraP2 26.3.1"}, "notes": ["A carrier's mass is the harmonic mean over directions.", "The distance to the next band is the least at one k-point, among the states within 0.1 eV of the edge.", "A density-of-states mass is that of one band with both spins which would hold as many carriers.", "The moments are held in their order, which a real crystal may have lost at 300 K. Another order, even of nearly the same energy, can halve or double a heavy mass.", "Values are capped at 50 mₑ. A heavier mass is only rough, and the interpolation's noise can make it far too light.", "Coordinates of k are in the reciprocal axes of the conventional cell.", "The remaining notes are on the crystal's structure and ground state.", "Without a U, the gap in r²SCAN+rVV10 of a compound with moments on an open d shell can be several times too narrow.", "r²SCAN+rVV10 can choose the wrong magnetic order, or give one to a crystal that really has none."], "caution": "Some of these results are doubtful; see the notes after them.", "values": {"electron_mass_mₑ": 4.9, "electron_masses_by_direction_mₑ": {"in the ab plane": "over 50", "along c": 1.6}, "electron_density_of_states_mass_mₑ": 5.7, "effective_density_of_conduction_states_at_300_K_per_cm3": 3.4e+20, "conduction_bottom_at": "zone-boundary point k = (0.5, 0.5, 0.5)", "distance_to_the_next_conduction_band_of_its_spin_eV": 0.41, "distance_to_the_conduction_bottom_of_the_other_spin_eV": 0.01, "hole_mass_mₑ": 37, "hole_masses_by_direction_mₑ": {"in the ab plane": "over 50", "along c": 13}, "hole_density_of_states_mass_mₑ": 7.5, "effective_density_of_valence_states_at_300_K_per_cm3": 5.2e+20, "valence_top_at": "zone-boundary point k = (0.5, 0.5, 0.5)", "distance_to_the_next_valence_band_of_its_spin_eV": 0.28, "distance_to_the_valence_top_of_the_other_spin_eV": 0.45}, "structure": {"cell": {"a": 17.358, "c": 3.995}, "sites": [["Hg", "2a", 0, 0, 0], ["Mn", "2c", 0, 0.5, 0.25], ["C", "8g", 0.0468, 0.1974, 0.1947], ["C", "8g", 0.0992, 0.6289, 0.8678], ["N", "8g", 0.0275, 0.27, 0.2544], ["N", "8g", 0.0647, 0.5791, 1.0011], ["N", "8g", 0.1125, 0.1822, 0.041], ["H", "8g", 0.0237, 0.7179, 0.3643], ["H", "8g", 0.0626, 0.3142, 0.1908], ["H", "8g", 0.1279, 0.1272, -0.0133], ["H", "8g", 0.1456, 0.2261, -0.0472], ["S", "8g", 0.0148, 0.8732, 0.3417], ["S", "8g", 0.1458, 0.6983, 0.6894]], "relaxed_in": "r²SCAN+rVV10", "starting_structure": "a measured one from the Crystallography Open Database"}, "ground_state": {"method": "r²SCAN+rVV10", "program": "dft", "energy_above_hull_meV_per_atom": 87, "magnetic_order": "ferromagnetic", "kind_of_order_is_decided_in_this_method": false}, "notes_on_the_results": {"notes": ["Electrons, whose edge lies at the zone-boundary point k = (0.5, 0.5, 0.5): 530 mₑ in the ab plane and 1.63 along c, with a harmonic mean of 4.87. Their density-of-states mass, that of one band with both spins which would hold as many carriers as all their valleys do, is 5.67 mₑ. At the edge's own wavevector, the next band of its spin lies 0.48 eV higher. Among the states within 0.1 eV of the edge, that vertical distance falls to about 0.41 eV. The other spin's edge lies about 0.01 eV higher.", "Holes, whose edge lies at the zone-boundary point k = (0.5, 0.5, 0.5): 390 mₑ in the ab plane and 13.0 along c, with a harmonic mean of 36.5. Their density-of-states mass, that of one band with both spins which would hold as many carriers as all their valleys do, is 7.52 mₑ. At the edge's own wavevector, the next band of its spin lies 0.37 eV lower. Among the states within 0.1 eV of the edge, that vertical distance falls to about 0.28 eV. The other spin's edge lies about 0.45 eV lower.", "HSE06 puts the valence top near k = (0.5, 0, 0.17), so the holes' masses may differ from these.", "The remaining notes are on the crystal's structure and ground state.", "Its volume ends 5% smaller than in the measured structure from which it began. The calculation leaves out thermal and zero-point expansion.", "The magnetic order is undecided, since the lowest states are too close to rank with confidence."], "on_the_method": {"known_error": "We have no test on magnets or on crystals of molecules or on bands as narrow as its electrons' and holes', whose masses depend strongly on the functional, and whose real carriers often hop as small polarons."}}, "run_times": {"this_property": ["r²SCAN+rVV10 single point with band energies, 5 runs (46 atoms, 96 k-points, spin-polarised): from 27 s (bands at 1 k-point) to 3.2 min (bands at 320 k-points) on 16 vCPUs, summing to 8.6 min.", "BoltzTraP2, band interpolation and Boltzmann transport (46 atoms, 9 bands, 48 irreducible k-points): 4 s on 4 vCPUs (AMD EPYC).", "Together these used 2.3 vCPU-hours."]}}